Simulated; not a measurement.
{"formula": "LaScPt2Cu", "space_group": "I-4m2", "property": "plasma frequency and Fermi velocity", "method": {"name": "r²SCAN", "program": "The DFT code and BoltzTraP2 26.3.1", "known_error": "In our tests on 28 metals, its plasma frequencies missed the measured ones by 13% in the median and were mostly too high, most of all in the magnets Fe and FeSn, at 1.7 and 2.6 times the measured."}, "notes": ["BoltzTraP2 interpolated the bands from 210 irreducible k-points. The sums over the Fermi surface are at 300 K, without spin–orbit coupling. The plasma frequency is Drude's, unscreened. All electrons are taken to have one mean free path λ, which isn't calculated. Correlations that make electrons heavier are left out."], "structure": {"cell": {"a": 3.994, "c": 12.709}, "sites": [["La", "2a", 0, 0, 0], ["Sc", "2c", 0, 0.5, 0.25], ["Pt", "4e", 0, 0, 0.391], ["Cu", "2d", 0, 0.5, 0.75]], "relaxed_in": "r²SCAN", "starting_structure": "a calculated one from the Alexandria database"}, "values": {"plasma_frequency_eV": 3.79, "rms_fermi_velocity_1e5_m_per_s": 4.96, "resistivity_times_mean_free_path_1e-16_ohm_m2": 17.6, "lowest_plasma_frequency_eV": 3.7, "highest_plasma_frequency_eV": 3.97, "resistivity_times_mean_free_path_along_best_axis_1e-16_ohm_m2": 15.7, "resistivity_times_mean_free_path_along_worst_axis_1e-16_ohm_m2": 18.8}, "ground_state": {"method": "r²SCAN", "program": "dft", "energy_above_hull_meV_per_atom": 64, "magnetic_order": "none"}, "notes_on_the_results": {"notes": ["The plasma frequency is 3.70 eV in the ab plane and 3.97 along c, with a root mean square of 3.79. On their own k-mesh, these sums have 0.45 states per eV and atom at the Fermi level.", "The resistivity times λ is 18.8 × 10⁻¹⁶ Ω m² in the ab plane and 15.7 along c, with a harmonic mean of 17.6."]}, "run_times": {"this_property": ["r²SCAN single point with band energies, 3 runs (5 atoms, 512 k-points): from 19 s (bands at 87 k-points) to 35 s (bands at 320 k-points) on 4 vCPUs (AMD EPYC), summing to 81 s.", "BoltzTraP2, band interpolation and Boltzmann transport, 2 runs (5 atoms, 4 bands): 5 s (87 irreducible k-points) and 5 s (210 irreducible k-points) on 4 vCPUs (AMD EPYC).", "Together these used 6.1 vCPU-minutes."]}}